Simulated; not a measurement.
{"formula": "Fe2HCl6", "space_group": "P-1", "property": "Mössbauer parameters", "of": {"nucleus": "57Fe"}, "method": {"name": "r²SCAN+rVV10", "program": "dft", "known_error": ""}, "notes": ["The parameters are for atoms at rest. Velocities are for the γ ray of 14.41 keV. They are calculated without the U, on the structure and in the magnetic order that r²SCAN+U+rVV10 gave. The splitting has the sign of eQVzz, for the excited level's tabulated quadrupole moment Q of +160 mb (Stone, IAEA, INDC(NDS)-0833, 2021). A site's number counts its element's sites in the structure's order.", "The isomer shift is against α-iron, at room temperature, from the density at the nucleus by a straight line that is fitted to the measured shifts of 37 sites. It puts iron(III) oxides about 0.1 mm/s too high, and high-spin iron(II) salts as much too low. A negative field opposes the moment. The field isn't given as a value for a crystal with a gap, or with O, S, F, Cl or Br, since in high-spin iron(III) salts the functional gives only about 55% of the measured one, and in high-spin iron(II) salts the orbital and dipolar parts, which are left out, can cancel most of it.", "The gradients are those of the magnetic state, whose order, uneven filling of the orbitals or slight distortion can give a site a gradient or an asymmetry that the structure's symmetry forbids.", "The remaining notes are on the crystal's structure and ground state.", "In our tests on five chlorides and bromides, the gap in r²SCAN with a U was up to 1.5 eV too narrow.", "r²SCAN+U+rVV10 can choose the wrong magnetic order, or give one to a crystal that really has none.", "With a U, an order of the d orbitals can distort a crystal far more than it really does."], "caution": "Some of these results are doubtful; see the notes after them.", "values": {"sites": {"Fe1": {"isomer_shift_mm_per_s": 0.79, "quadrupole_splitting_mm_per_s": 1.95, "Vzz_1e21_V_per_m2": 11.4, "asymmetry": 0.39, "Vzz_axis": "at 30° to its shortest bond (to Cl)", "contact_hyperfine_field_T": null, "spin_moment_in_atomic_sphere_μB": 3.3}, "Fe2": {"isomer_shift_mm_per_s": 0.32, "quadrupole_splitting_mm_per_s": -0.94, "Vzz_1e21_V_per_m2": -5.32, "asymmetry": 0.64, "Vzz_axis": "at 19° to its shortest bond (to Cl)", "contact_hyperfine_field_T": null, "spin_moment_in_atomic_sphere_μB": 3.7}}, "mean_isomer_shift_mm_per_s": 0.55}, "structure": {"cell": {"a": 6.413, "b": 8.129, "c": 8.473, "alpha": 84.47, "beta": 83.67, "gamma": 84.53}, "sites": [["Fe", "2i", 0.1843, 0.1403, 0.2835], ["Fe", "2i", 0.304, 0.7164, 0.9], ["H", "2i", 0.2491, 0.7677, 0.2932], ["Cl", "2i", 0.1271, 0.9505, 0.7991], ["Cl", "2i", 0.1337, 0.6285, 0.1264], ["Cl", "2i", 0.1369, 0.286, 0.4875], ["Cl", "2i", 0.3579, 0.8672, 0.3608], ["Cl", "2i", 0.3611, 0.5449, 0.7209], ["Cl", "2i", 0.3833, 0.2057, 0.0399]], "relaxed_in": "r²SCAN+U+rVV10 (U = 2.5 eV on Fe)", "starting_structure": "a calculated one from the Alexandria database"}, "ground_state": {"method": "r²SCAN+U+rVV10", "program": "dft", "energy_above_hull_meV_per_atom": 108, "magnetic_order": "ferrimagnetic", "kind_of_order_is_decided_in_this_method": false}, "notes_on_the_results": {"notes": ["At Fe1 the calculation gives a contact hyperfine field of −12.4 T.", "At Fe2 the calculation gives a contact hyperfine field of −16.4 T.", "By Löwdin's projections, Fe1's d orbitals hold 6.36 electrons, and dxy + dx²−y² − (dxz + dyz)/2 − dz² is +0.73, with z along the axis of Vzz; Fe2's d orbitals hold 6.10 electrons, and dxy + dx²−y² − (dxz + dyz)/2 − dz² is −0.08, with z along the axis of Vzz. These counts move charge from anions to cations, so they compare only between sites with like neighbours, and to about 0.03 electron. A positive imbalance makes Vzz more positive, but uneven p orbitals, which aren't counted, often outweigh it.", "By the DFT code in r²SCAN+rVV10 the crystal is a metal, with moments of up to 3.70 μB, so these values are of another state than the DFT code's in r²SCAN+U+rVV10.", "The remaining notes are on the crystal's structure and ground state.", "The crystal's relaxation moved far from the starting structure.", "The crystal's relaxation began in space group C2/c with 18 atoms in the primitive cell, and didn't keep that symmetry.", "The magnetic order is undecided, since the lowest states are too close to rank with confidence.", "The electrons with a U may settle in several states, and this is the lowest that a search found in this cell."]}, "run_times": {"this_property": ["r²SCAN+rVV10 single point, 3 runs (18 atoms, spin-polarised): from 24 s (24 k-points) to 2.1 min (210 k-points) on 16 vCPUs, summing to 4.6 min.", "r²SCAN+rVV10 single point with electric field gradients, 2 runs (18 atoms, spin-polarised): 2.1 min (210 k-points) and 4.3 min (480 k-points) on 16 vCPUs (Intel Xeon).", "Together these used 2.9 vCPU-hours."]}}